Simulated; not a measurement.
{"formula": "Hf2GaBi3", "space_group": "P-4m2", "property": "plasma frequency and Fermi velocity", "method": {"name": "r²SCAN", "program": "The DFT code and BoltzTraP2 26.3.1", "known_error": "In our tests on 28 metals, its plasma frequencies missed the measured ones by 13% in the median and were mostly too high, most of all in the magnets Fe and FeSn, at 1.7 and 2.6 times the measured."}, "notes": ["BoltzTraP2 interpolated the bands from 355 irreducible k-points. The sums over the Fermi surface are at 300 K, without spin–orbit coupling. The plasma frequency is Drude's, unscreened. All electrons are taken to have one mean free path λ, which isn't calculated. Correlations that make electrons heavier are left out."], "structure": {"cell": {"a": 4.044, "c": 8.834}, "sites": [["Hf", "2g", 0, 0.5, 0.2583], ["Ga", "1a", 0, 0, 0], ["Bi", "1b", 0.5, 0.5, 0], ["Bi", "2g", 0, 0.5, 0.6193]], "relaxed_in": "r²SCAN", "starting_structure": "a calculated one from the Alexandria database"}, "values": {"plasma_frequency_eV": 3.92, "rms_fermi_velocity_1e5_m_per_s": 5.84, "resistivity_times_mean_free_path_1e-16_ohm_m2": 20.4, "lowest_plasma_frequency_eV": 2.53, "highest_plasma_frequency_eV": 4.45, "resistivity_times_mean_free_path_along_best_axis_1e-16_ohm_m2": 16.1, "resistivity_times_mean_free_path_along_worst_axis_1e-16_ohm_m2": 44.6}, "ground_state": {"method": "r²SCAN", "program": "dft", "energy_above_hull_meV_per_atom": 85, "magnetic_order": "none"}, "notes_on_the_results": {"notes": ["The plasma frequency is 4.45 eV in the ab plane and 2.53 along c, with a root mean square of 3.92. On their own k-mesh, these sums have 0.42 states per eV and atom at the Fermi level.", "The resistivity times λ is 16.1 × 10⁻¹⁶ Ω m² in the ab plane and 44.6 along c, with a harmonic mean of 20.4.", "The remaining notes are on the crystal's structure and ground state.", "Spin–orbit coupling takes the ground state's density of states at the Fermi level from 0.41 to 0.32 per eV per atom."]}, "run_times": {"this_property": ["r²SCAN single point with band energies, 2 runs (6 atoms, 294 k-points): 14 s (bands at 60 k-points) and 22 s (bands at 147 k-points) on 4 vCPUs (AMD EPYC).", "r²SCAN single point with band energies, 3 runs (6 atoms, 294 k-points): from 9 s (bands at 355 k-points) to 23 s (bands at 320 k-points) on 16 vCPUs (AMD EPYC), summing to 49 s.", "BoltzTraP2, band interpolation and Boltzmann transport, 3 runs (6 atoms, 3 bands): from 4 s (60 irreducible k-points) to 5 s (355 irreducible k-points) on 4 vCPUs (AMD EPYC), summing to 13 s.", "Together these used 16 vCPU-minutes."]}}